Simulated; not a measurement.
{"formula": "K2Cu2ThS4", "space_group": "C2/m", "property": "relaxed structure and formation energy", "method": {"name": "r²SCAN", "program": "our DFT code", "known_error": "On compounds other than oxides and halides in our tests, it missed measured formation enthalpies by 0.06 eV per atom and volumes by 1.6% on average. Its competing phases and elements may have used any of our builds. Put on one zero, their energies agreed within 0.13 meV per atom in nine of ten, but about one magnetic run in fifty ended in another state."}, "notes": ["A learned potential took the relaxation's first steps, and DFT finished it. No distortion of lower symmetry was looked for, except any that an order of spins or orbitals brings, so the crystal may be unstable against one.", "The values with spin–orbit coupling rest on a further run, with no atom moved. All the others leave it out. In our tests on ThN and ThTe, the coupling raised the formation energy by 0.01 eV per atom in our DFT code, but by 0.06 and 0.03 in VASP.", "The hull is built from a list of measured and predicted phases of these elements, in the same method. Most of those were relaxed by a learned potential and then loosely by DFT, which in a few left the potential's cell as it was.", "In our tests the cohesive energies of 22 transition metals missed by 0.4 eV per atom on average, and a compound carries its elements' errors in proportion.", "In our tests the cohesive energies of Th to Cm missed by up to 1 eV per atom.", "A label such as S1 counts that element's sites, in the structure's order.", "The formation energy is relative to bcc K, fcc Cu, fcc Th and orthorhombic S₈.", "Our list of phases has no other structure of this formula, so none was compared.", "Thorium has no stable isotope, so this crystal is radioactive.", "r²SCAN puts Cu's and Ag's filled d levels too high, so such a compound's gap is typically 0.6 to 1.1 eV too narrow, and can close."], "values": {"formation_energy_eV_per_atom": -1.427, "energy_above_hull_meV_per_atom": 1, "cohesive_energy_eV_per_atom": 4.45, "band_gap_eV": 1.3, "gap_is_direct": true, "least_direct_gap_eV": 1.3, "density_g_per_cm3": 4.51, "volume_Å3_per_atom": 23.16, "magnetic_order": "none", "formation_energy_with_spin_orbit_eV_per_atom": -1.425, "band_gap_with_spin_orbit_eV": 1.28, "least_direct_gap_with_spin_orbit_eV": 1.28, "dimensions_of_bonding": 3, "is_polar": false, "nearest_neighbours_Å": {"Cu–S": 2.35, "Th–S": 2.78, "K–S": 3.19}, "neighbours": {"K": "7 S at 3.19 to 3.44 Å", "Cu": "4 S (1 at 2.35, 1 at 2.40 and 2 at 2.41 Å), 2 Cu at 2.79 Å and 2 Th at 3.34 Å [CuS₄ tetrahedron]", "Th": "6 S (2 at 2.78 and 4 at 2.80 Å) and 4 Cu at 3.34 Å [ThS₆ octahedron]", "S1": "3 Cu (1 at 2.40 and 2 at 2.41 Å), 1 Th at 2.78 Å and 3 K (2 at 3.19 and 1 at 3.44 Å)", "S2": "1 Cu at 2.35 Å, 2 Th at 2.80 Å and 4 K (2 at 3.28 and 2 at 3.42 Å)"}, "shortest_distances_of_other_pairs_Å": {"K–Cu": 3.5, "K–K": 3.78}, "lowest_mixture_of_other_formulas": [{"formula": "K3Cu3Th2S7", "space_group": "Cmcm", "share_of_atoms": 0.714, "formation_energy_eV_per_atom": -1.535, "structure_is_from": "the Materials Project"}, {"formula": "K3Cu4S4", "space_group": "Pbam", "share_of_atoms": 0.175, "formation_energy_eV_per_atom": -0.815, "structure_is_from": "the Materials Project"}, {"formula": "K2ThS3", "space_group": "C2/m", "share_of_atoms": 0.095, "formation_energy_eV_per_atom": -1.989, "structure_is_from": "Alexandria"}, {"formula": "Cu", "share_of_atoms": 0.016}], "energy_above_that_mixture_meV_per_atom": 1}, "structure": {"cell": {"a": 14.533, "b": 4.013, "c": 7.617, "beta": 110.18}, "sites": [["K", "4i", 0.1378, 0, 0.566], ["Cu", "4i", 0.3185, 0, 0.012], ["Th", "2a", 0, 0, 0], ["S", "4i", 0.2028, 0, 0.1728], ["S", "4i", 0.4767, 0, 0.2376]], "relaxed_in": "r²SCAN", "before_relaxation": {"source": "a measured one from the Crystallography Open Database", "space_group": "C2/m", "cell": {"a": 14.522, "b": 4.026, "c": 7.566, "beta": 109.95}, "sites": [["K", "4i", 0.1382, 0, 0.5648], ["Cu", "4i", 0.3189, 0, 0.0112], ["Th", "2a", 0, 0, 0], ["S", "4i", 0.2022, 0, 0.1772], ["S", "4i", 0.4791, 0, 0.2396]]}}, "measured": ["Measured at an unlisted temperature: a = 14.522 Å, b = 4.026 Å, c = 7.566 Å and β = 109.95° (Inorganic Chemistry, 2005; COD 4309516). The relaxed volume is 0.3% larger. In the measured cell, the relaxed fractional coordinates put every atom within 0.04 Å of its measured place.", "The measured optical gap is 2.17 eV, at an unstated temperature, by optical spectroscopy, taken here to be of the form with space group C2/m (Selby et al., Inorganic Chemistry, 2005)."], "notes_on_the_results": {"notes": ["Through its 4 S, Cu shares edges with 2 Cu and 2 Th, and corners with 2 Cu (Cu–S–Cu 113°) and 1 Th. Through its 6 S, Th shares edges with 4 Cu and 2 Th, and corners with 2 Cu. That count leaves out K.", "The relaxed crystal is itself among the listed phases, one from the Materials Project, and the Materials Project or the COD lists a sample in its space group.", "No moments survive from a start with parallel spins.", "The band gap is direct, at Γ."]}, "run_times": {"relaxation_and_ground_state": ["The learned potential PET-MAD, first guess at the structure, which DFT may not use (9 atoms): 12 s on 4 vCPUs (AMD EPYC).", "Our DFT code, r²SCAN single point, 3 runs (9 atoms): from 8 s (36 k-points) to 25 s (200 k-points) on 4 vCPUs, summing to 50 s.", "Our DFT code, r²SCAN relaxation (9 atoms, 48 k-points, 5 steps): 17 s on 4 vCPUs (AMD EPYC).", "Our DFT code, r²SCAN single point with band energies, 2 runs (9 atoms, 48 k-points): 11 s (bands at 5 k-points) and 22 s (bands at 86 k-points) on 4 vCPUs (AMD EPYC).", "Our DFT code, r²SCAN+SOC single point with band energies (9 atoms, 36 k-points, bands at 10 k-points): 8 s on 16 vCPUs (AMD EPYC).", "Together these used 9.6 vCPU-minutes."]}}